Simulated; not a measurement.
{"formula": "K5Bi2F12", "space_group": "C2/m", "property": "electric field gradients and quadrupole couplings", "method": {"name": "r²SCAN", "program": "dft", "known_error": "In our tests on 74 crystals, none a known magnet or with a U, 83 quadrupole couplings lay typically 10% from the measured ones, but small ones can be far off, and in four salts with nearly degenerate d orbitals Fe's Mössbauer splittings were mostly 1.6 to 3 times too large."}, "notes": ["The gradients are for atoms at rest. Vzz is the tensor's principal value of largest size. A coupling is the size of eQVzz/h, for the isotope's tabulated quadrupole moment Q (Stone, IAEA, INDC(NDS)-0833, 2021, and for Bi arXiv:2503.19488). A site's number counts its element's sites in the structure's order. The gradients are calculated with harder PAW data than usual, which can change the gradients at elements other than Bi by about a tenth.", "Spin–orbit coupling is left out, which can move the gradients at and beside Bi. In our tests it moved some heavy elements' by next to nothing, and Bi's in Bi₂Se₃ by over half.", "The gradients are those of the magnetic state, whose order, uneven filling of the orbitals or slight distortion can give a site a gradient or an asymmetry that the structure's symmetry forbids. Where it makes a site's atoms differ, the largest is given. An NQR line leaves out the hyperfine field of that order, which would split it.", "The remaining notes are on the crystal's structure and ground state.", "Without a U, r²SCAN can turn an insulating oxide or halide with moments into a metal.", "r²SCAN can give a metal moments that are too large, or that the real one lacks, and can choose the wrong order."], "caution": "Some of these results are doubtful; see the notes after them.", "structure": {"cell": {"a": 13.117, "b": 8.11, "c": 6.528, "beta": 100.15}, "sites": [["K", "2a", 0, 0, 0], ["K", "4i", 0.2417, 0, 0.4773], ["K", "4i", 0.3587, 0, 0.979], ["Bi", "4h", 0, 0.2515, 0.5], ["F", "4i", 0.073, 0, 0.6494], ["F", "4i", 0.4636, 0, 0.6682], ["F", "8j", 0.1036, 0.2017, 0.2663], ["F", "8j", 0.1485, 0.3063, 0.7137]], "relaxed_in": "r²SCAN", "starting_structure": "a calculated one from the Alexandria database"}, "values": {"sites": {"K1": {"Vzz_1e21_V_per_m2": -3.65, "asymmetry": 0.44, "isotope": "39K", "quadrupole_coupling_size_MHz": 5.32, "highest_NQR_line_MHz": 2.74}, "K2": {"Vzz_1e21_V_per_m2": 2.82, "asymmetry": 0.96, "isotope": "39K", "quadrupole_coupling_size_MHz": 4.12, "highest_NQR_line_MHz": 2.35}, "K3": {"Vzz_1e21_V_per_m2": 3.94, "asymmetry": 0.67, "isotope": "39K", "quadrupole_coupling_size_MHz": 5.75, "highest_NQR_line_MHz": 3.08}, "Bi": {"Vzz_1e21_V_per_m2": 15.6, "asymmetry": 0.78, "Vzz_axis": "along b", "isotope": "209Bi", "quadrupole_coupling_size_MHz": 160, "highest_NQR_line_MHz": 25.2}, "F1": {"Vzz_1e21_V_per_m2": 8.24, "asymmetry": 0.09}, "F2": {"Vzz_1e21_V_per_m2": 6.17, "asymmetry": 0.4}, "F3": {"Vzz_1e21_V_per_m2": 7.89, "asymmetry": 0.19}, "F4": {"Vzz_1e21_V_per_m2": 8.27, "asymmetry": 0.24}}}, "ground_state": {"method": "r²SCAN", "program": "dft", "energy_above_hull_meV_per_atom": 74, "magnetic_order": "ferromagnetic", "kind_of_order_is_decided_in_this_method": false}, "notes_on_the_results": {"notes": ["By Löwdin's projections, Bi's p orbital along the axis of Vzz holds 0.44 electrons, and the two across it 0.44 each on average. These counts move charge from anions to cations, so they compare only between sites with like neighbours, and to about 0.03 electron. In our tests an imbalance of under 0.2 electron followed the gradient poorly.", "At K1, K2, K3, F1, F2, F3 and F4, a coarser mesh of k-points may change the gradient by up to a quarter, or by 0.04 × 10²¹ V/m² where it is small.", "Where the asymmetry is near 1, Vzz's sign and axis say little.", "The remaining notes are on the crystal's structure and ground state.", "The magnetic order is undecided, since no order with opposed spins was tried.", "By the formula's charges, its Bi has a partly filled s shell, so in the real crystal those ions may split into two valences, and have no moments. In our tests the lowest forms of BaBiO₃, SrBiO₃ and BiO₂ had two Bi sites and no moments."]}, "run_times": {"this_property": ["r²SCAN single point with electric field gradients, 2 runs (19 atoms, spin-polarised, 800 eV cutoff): 87 s (288 k-points) and 2.5 min (576 k-points) on 16 vCPUs (AMD EPYC).", "r²SCAN single point (19 atoms, 288 k-points, spin-polarised): 2.0 min on 16 vCPUs (Intel Xeon).", "Together these used 96 vCPU-minutes."]}}